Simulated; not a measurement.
{"formula": "C4H4BrN2NaO3", "space_group": "C2/c", "property": "electric field gradients and quadrupole couplings", "method": {"name": "r²SCAN+rVV10", "program": "dft", "known_error": "In our tests on 74 crystals, 83 quadrupole couplings of various elements lay typically 10% from the measured ones, and within 25% four times in five, though small ones can be far off."}, "notes": ["The gradients are for atoms at rest. Vzz is the tensor's principal value of largest size. A coupling is the size of eQVzz/h, for the isotope's tabulated quadrupole moment Q (Stone, IAEA, INDC(NDS)-0833, 2021). A site's number counts its element's sites in the structure's order.", "Our tests had no ²H, and no ¹⁴N in a molecule. Where water or a CH₃, NH₃ or NH₄ group turns, a measured coupling is an average, and can be far smaller.", "The remaining notes are on the crystal's structure and ground state.", "The gap in r²SCAN+rVV10 is typically 20 to 30% too narrow, by our tests."], "caution": "Some of these results are doubtful; see the notes after them.", "structure": {"cell": {"a": 14.031, "b": 7.128, "c": 13.854, "beta": 103.03}, "sites": [["Na", "4e", 0, 0.1212, 0.25], ["Na", "4e", 0, 0.6339, 0.25], ["C", "8f", 0.1132, 0.1022, 0.6157], ["C", "8f", 0.1657, 0.083, 0.4599], ["C", "8f", 0.2135, 0.0473, 0.6699], ["C", "8f", 0.2246, 0.4556, 0.8915], ["O", "8f", 0.0454, 0.1258, 0.6565], ["O", "8f", 0.1535, 0.3596, 0.8571], ["O", "8f", 0.1489, 0.1151, 0.3709], ["N", "8f", 0.101, 0.1347, 0.5164], ["N", "8f", 0.2505, 0.493, 0.9917], ["H", "8f", 0.0377, 0.2005, 0.4791], ["H", "8f", 0.2044, 0.4464, 0.0349], ["H", "8f", 0.2107, 0.0359, 0.2349], ["H", "8f", 0.2483, 0.3221, 0.3021], ["Br", "8f", 0.0847, 0.3701, 0.125]], "relaxed_in": "r²SCAN+rVV10", "starting_structure": "a measured one from the Crystallography Open Database"}, "values": {"sites": {"Na1": {"Vzz_1e21_V_per_m2": -0.41, "asymmetry": 0.22, "isotope": "23Na", "quadrupole_coupling_size_MHz": 1.04, "highest_NQR_line_MHz": 0.524}, "Na2": {"Vzz_1e21_V_per_m2": -0.54, "asymmetry": 0.57, "isotope": "23Na", "quadrupole_coupling_size_MHz": 1.35, "highest_NQR_line_MHz": 0.712}, "C1": {"Vzz_1e21_V_per_m2": 4.13, "asymmetry": 0.57}, "C2": {"Vzz_1e21_V_per_m2": 2.65, "asymmetry": 0.57}, "C3": {"Vzz_1e21_V_per_m2": -1.05, "asymmetry": 0.97}, "C4": {"Vzz_1e21_V_per_m2": 3.83, "asymmetry": 0.65}, "O1": {"Vzz_1e21_V_per_m2": -15.4, "asymmetry": 0.2, "isotope": "17O", "quadrupole_coupling_size_MHz": 9.56, "highest_NQR_line_MHz": 2.85}, "O2": {"Vzz_1e21_V_per_m2": -15.9, "asymmetry": 0.06, "isotope": "17O", "quadrupole_coupling_size_MHz": 9.82, "highest_NQR_line_MHz": 2.95}, "O3": {"Vzz_1e21_V_per_m2": -14.2, "asymmetry": 0.41, "isotope": "17O", "quadrupole_coupling_size_MHz": 8.79, "highest_NQR_line_MHz": 2.56}, "N1": {"Vzz_1e21_V_per_m2": -6.26, "asymmetry": 0.42, "isotope": "14N", "quadrupole_coupling_size_MHz": 3.1, "highest_NQR_line_MHz": 2.64}, "N2": {"Vzz_1e21_V_per_m2": -6.46, "asymmetry": 0.38, "isotope": "14N", "quadrupole_coupling_size_MHz": 3.19, "highest_NQR_line_MHz": 2.69}, "H1": {"Vzz_1e21_V_per_m2": 2.78, "asymmetry": 0.18, "isotope": "2H", "quadrupole_coupling_size_MHz": 0.192, "highest_NQR_line_MHz": 0.153}, "H2": {"Vzz_1e21_V_per_m2": 2.9, "asymmetry": 0.17, "isotope": "2H", "quadrupole_coupling_size_MHz": 0.2, "highest_NQR_line_MHz": 0.159}, "H3": {"Vzz_1e21_V_per_m2": 2.74, "asymmetry": 0.06, "isotope": "2H", "quadrupole_coupling_size_MHz": 0.189, "highest_NQR_line_MHz": 0.145}, "H4": {"Vzz_1e21_V_per_m2": 2.61, "asymmetry": 0.04, "isotope": "2H", "quadrupole_coupling_size_MHz": 0.18, "highest_NQR_line_MHz": 0.137}, "Br": {"Vzz_1e21_V_per_m2": -6.44, "asymmetry": 0.63, "Vzz_axis": "at 67° to the line to its nearest atom, an H", "isotope": "79Br", "quadrupole_coupling_size_MHz": 48.1, "highest_NQR_line_MHz": 25.6}}}, "ground_state": {"method": "r²SCAN+rVV10", "program": "dft", "energy_above_hull_meV_per_atom": 88, "magnetic_order": "none"}, "notes_on_the_results": {"notes": ["By Löwdin's projections, Br's p orbital along the axis of Vzz holds 1.94 electrons, and the two across it 1.89 each on average. These counts move charge from anions to cations, so they compare only between sites with like neighbours, and to about 0.03 electron. In our tests an imbalance of under 0.2 electron followed the gradient poorly.", "Where the asymmetry is near 1, Vzz's sign and axis say little.", "The remaining notes are on the crystal's structure and ground state.", "Its volume ends 5% smaller than in the measured structure from which it began."]}, "run_times": {"this_property": ["r²SCAN+rVV10 single point with electric field gradients (60 atoms, 72 k-points): 27 s on 16 vCPUs (AMD EPYC).", "r²SCAN+rVV10 single point (60 atoms, 72 k-points): 44 s on 16 vCPUs (AMD EPYC).", "Together these used 19 vCPU-minutes."]}}